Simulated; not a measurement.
{"formula": "Rb2AgYCl6", "space_group": "P2_1/c", "property": "orbital make-up of the electronic states", "method": {"name": "r²SCAN+rVV10, with Löwdin's projections of the states", "program": "our DFT code", "known_error": "In our tests on 61 crystals, our DFT code and VASP agreed within 0.05 eV on a centre and 1 point on a share nine times in ten, but another choice of orbitals often changes a share by 10 to 60% of itself, and typically moves a centre by 0.1 eV, or by 0.3 for an early metal's d and 0.7 for a metal's p."}, "notes": ["Our DFT code projects the states on free atoms' orbitals, made orthogonal by Löwdin's method, and our own script averages over energy, so counts and shares are approximate.", "A shell's centre is the mean energy of the middle 80% of its filled states, over all its element's atoms, and its marks are the means around their 10% and 90% points. Its count includes its share of the bonds, so a formally empty shell has one too.", "Energies are from the valence-band top, and states are counted down to −12 eV, or −17 for Rb 4p, Y 4d and Cl 3p. A shell may have gaps between its marks, so its centre is a mean and needn't be a level. Weight in a distant band can pull a mark far out, and the centre too.", "The shares of the highest filled and the lowest empty state are means over any states that are degenerate with them. Those within 0.3 eV can differ, since a flatter band nearby can outweigh that state.", "The rest of the states lies in shells that aren't named, such as most elements' outer s, or in no orbital, as between the atoms. At the lowest empty state it is so large that the named shells are a poor description. Most metals' empty p shells aren't projected on, so their neighbours' counts and shares take in part of that weight.", "The d shell of Y is wide enough to take in part of the neighbours' states, so its weight in the filled states can be too high.", "These states are calculated without spin–orbit coupling, which would split Rb 4p.", "The remaining notes are on the crystal's structure and ground state.", "r²SCAN+rVV10 puts Cu's and Ag's filled d levels too high, so such a compound's gap is typically 1 to 2 eV too narrow, and can close."], "caution": "The crystal's structure or ground state is in some doubt; see the notes after the results.", "structure": {"cell": {"a": 7.276, "b": 7.488, "c": 12.702, "beta": 124.36}, "sites": [["Rb", "4e", 0.2329, 0.0561, 0.7494], ["Ag", "2a", 0, 0, 0], ["Y", "2d", 0.5, 0, 0.5], ["Cl", "4e", 0.1719, 0.1989, 0.4649], ["Cl", "4e", 0.2708, 0.7093, 0.4679], ["Cl", "4e", 0.3211, 0.0067, 0.2537]], "relaxed_in": "r²SCAN+rVV10", "starting_structure": "a calculated one from the Alexandria database"}, "values": {"filled_shells": {"Rb 4p": {"electrons_per_atom": 6.0, "centre_eV": -9.4, "lower_mark_eV": -9.5, "upper_mark_eV": -9.4}, "Ag 4d": {"electrons_per_atom": 9.9, "centre_eV": -1.41, "lower_mark_eV": -3.2, "upper_mark_eV": -0.2}, "Y 4d": {"electrons_per_atom": 1.7, "centre_eV": null, "lower_mark_eV": null, "upper_mark_eV": -1.5}, "Cl 3p": {"electrons_per_atom": 5.6, "centre_eV": -2.25, "lower_mark_eV": -3.4, "upper_mark_eV": -1.1}}, "shares_within_0.3_eV_of_the_valence_band_top_percent": {"Ag 4d": 57, "Cl 3p": 38, "Y 4d": 2, "the rest": 3}, "shares_within_0.3_eV_of_the_conduction_band_bottom_percent": {"Y 4d": 57, "Cl 3p": 6, "the rest": 37}, "shares_of_the_highest_filled_state_percent": {"Ag 4d": 54, "Cl 3p": 44, "the rest": 2}, "shares_of_the_lowest_empty_state_percent": {"Y 4d": 52, "Cl 3p": 3, "the rest": 45}}, "ground_state": {"method": "r²SCAN+rVV10", "program": "our DFT code", "energy_above_hull_meV_per_atom": 10, "magnetic_order": "none"}, "notes_on_the_results": {"notes": ["Part of Y 4d lies far down, among the s bands, which pull its lower mark down to −14.4 eV, and can pull its centre too, which comes out at −4.36 eV, so neither is given as a value.", "The highest energy at which Rb 4p holds most of the states is −9.33 eV, and the next band begins 5.15 eV above that.", "The remaining notes are on the crystal's structure and ground state.", "Learned potentials relaxed some other structures of this formula and put them higher, and DFT didn't calculate them, so one may still be lower."]}, "run_times": {"this_property": ["Our DFT code, r²SCAN+rVV10 single point with density of states (20 atoms, 48 k-points, 384-point k-mesh for the density of states): 83 s on 16 vCPUs (Intel Xeon)."]}}